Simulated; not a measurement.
{"formula": "Gd3InO6", "space_group": "Cmc2_1", "property": "relaxed structure and formation energy", "method": {"name": "r²SCAN", "program": "dft", "known_error": "On oxides and halides in our tests, it missed measured formation enthalpies by 0.07 eV per atom and volumes by 1% on average. Its competing phases and elements may have used one too. Put on one zero, their energies agreed within 0.13 meV per atom in nine of ten, but about one magnetic run in fifty ended in another state."}, "notes": ["A learned potential took the relaxation's first steps, and DFT finished it. No distortion of lower symmetry was looked for, except any that an order of spins or orbitals brings, so the crystal may be unstable against one.", "The hull is built from a list of measured and predicted phases of these elements, in the same method. Most of those were relaxed by a learned potential and then loosely by DFT, which in a few left the potential's cell as it was.", "A label such as Gd1 counts that element's sites, in the structure's order.", "The relaxed crystal is itself among the listed phases, one from the Materials Project.", "The gap in r²SCAN is typically 20 to 30% too narrow, by our tests.", "r²SCAN can choose the wrong magnetic order, or give one to a crystal that really has none."], "caution": "Some of these results are doubtful; see the notes after them.", "structure": {"cell": {"a": 9.037, "b": 11.318, "c": 5.633}, "sites": [["Gd", "4a", 0, 0.1014, 0], ["Gd", "8b", 0.1957, 0.3939, 0.0521], ["In", "4a", 0, 0.3166, 0.5689], ["O", "4a", 0, 0.2807, 0.2169], ["O", "4a", 0, 0.4734, 0.7641], ["O", "8b", 0.1604, 0.0176, 0.2757], ["O", "8b", 0.1635, 0.2347, 0.7705]], "relaxed_in": "r²SCAN", "before_relaxation": {"source": "a calculated one from the Alexandria database", "space_group": "Cmc2_1", "cell": {"a": 9.108, "b": 11.424, "c": 5.671}, "sites": [["Gd", "4a", 0, 0.1011, 0], ["Gd", "8b", 0.1958, 0.3941, 0.0513], ["In", "4a", 0, 0.3153, 0.5689], ["O", "4a", 0, 0.2814, 0.2145], ["O", "4a", 0, 0.4729, 0.7629], ["O", "8b", 0.1602, 0.0176, 0.2754], ["O", "8b", 0.1643, 0.2336, 0.7717]]}}, "values": {"formation_energy_eV_per_atom": -3.211, "energy_above_hull_meV_per_atom": 45, "cohesive_energy_eV_per_atom": 6.36, "band_gap_eV": 2.89, "gap_is_direct": false, "least_direct_gap_eV": 2.98, "density_g_per_cm3": 7.87, "volume_Å3_per_atom": 14.4, "magnetic_order": "antiferromagnetic", "kind_of_order_is_decided_in_this_method": false, "net_moment_μB_per_formula_unit": 0.0, "dimensions_of_bonding": 3, "is_polar": true, "nearest_neighbours_Å": {"In–O": 2.02, "Gd–O": 2.26}, "neighbours": {"Gd1 and Gd2": "7 O at 2.26 to 2.61 Å", "In": "5 O (4 at 2.02 to 2.09 and 1 at 2.93 Å)", "O1 and O4": "1 In at 2.02 to 2.08 Å and 3 Gd at 2.29 to 2.48 Å", "O2": "2 In at 2.09 and 2.93 Å and 4 Gd (2 at 2.56 and 2 at 2.61 Å)", "O3": "4 Gd at 2.26 to 2.35 Å"}, "shortest_distances_of_other_pairs_Å": {"Gd–In": 3.36, "Gd–Gd": 3.54}, "lowest_mixture_of_other_formulas": [{"formula": "Gd2O3", "space_group": "Ia-3", "share_of_atoms": 0.5, "formation_energy_eV_per_atom": -3.722, "structure_is_from": "the Materials Project"}, {"formula": "GdInO3", "space_group": "P6_3cm", "share_of_atoms": 0.5, "formation_energy_eV_per_atom": -2.791, "structure_is_from": "the Materials Project"}], "energy_above_that_mixture_meV_per_atom": 45}, "notes_on_the_results": {"notes": ["Through its 7 O, Gd1 shares edges with 8 Gd and 1 In, and corners with 2 Gd and 1 In. Through its 7 O, Gd2 shares a face with 1 Gd, edges with 5 Gd and 3 In, and corners with 5 Gd and 1 In. Through its 5 O, In shares edges with 7 Gd, and corners with 3 Gd and 2 In (In–O–In 176°).", "The formation energy is relative to ferromagnetic hcp Gd, tetragonal In and O₂ molecules.", "Another structure of this formula, one from the Materials Project in space group R-3, lies 37 meV per atom below the crystal. That structure has a formation energy of −3.249 eV per atom and 15.1 Å³ per atom, and is listed with 20 atoms in its primitive cell. On its own mesh of k-points, that structure's gap is 3.9 eV in r²SCAN (a full calculation may find another magnetic order, and a gap that differs by about 1 eV).", "The magnetic order is undecided, since the lowest states are too close to rank with confidence.", "The gap depends on the order: in r²SCAN and on the same k-points, another state, with a net moment of 7.0 μB per formula unit, has a gap that is 0.07 eV wider.", "The band gap is indirect, from the zone-boundary point k = (0, 1, 0) to Γ. The least direct gap lies at Γ. Here k is in the reciprocal axes of the conventional cell."]}, "run_times": {"relaxation_and_ground_state": ["The learned potential PET-OMat, first guess at the structure, which DFT may not use (20 atoms): 11 s on 4 vCPUs (AMD EPYC).", "r²SCAN single point, 10 runs (20 atoms, spin-polarised): from 25 s (32 k-points, light settings) to 41 s (36 k-points) on 4 vCPUs (AMD EPYC), summing to 5.3 min.", "r²SCAN single point, 14 runs (spin-polarised): from 13 s (20 atoms, 36 k-points, light settings) to 37 s (20 atoms, 128 k-points) on 16 vCPUs (AMD EPYC), summing to 4.5 min.", "r²SCAN relaxation (20 atoms, 36 k-points, spin-polarised, 5 steps): 22 s on 16 vCPUs (AMD EPYC).", "r²SCAN single point with band energies, 2 runs (20 atoms, 128 k-points, spin-polarised): 34 s (bands at 10 k-points) and 57 s (bands at 77 k-points) on 16 vCPUs (AMD EPYC).", "Together these used 2.1 vCPU-hours."]}}